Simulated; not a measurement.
{"formula": "Na5B2P3O13", "space_group": "P2_1", "property": "band gap", "method": {"name": "HSE06, without phonons or spin–orbit coupling, but for the values that name the coupling", "program": "dft"}, "notes": ["Coordinates of k are in the reciprocal axes of the conventional cell."], "values": {"band_gap_eV": 7.14, "gap_type": "indirect, but nearly direct", "valence_top_at": "zone-boundary point k = (0.5, 0, 0)", "conduction_bottom_at": "Γ", "least_direct_gap_eV": 7.17, "least_direct_gap_at": "Γ", "band_gap_with_spin_orbit_eV": 7.14}, "structure": {"cell": {"a": 6.696, "b": 11.555, "c": 7.643, "beta": 114.98}, "sites": [["Na", "2a", 0.0233, -0.0014, 0.4842], ["Na", "2a", 0.1183, 0.7674, 0.2779], ["Na", "2a", 0.1454, 0.2786, 0.2669], ["Na", "2a", 0.4028, 0.404, 0.9568], ["Na", "2a", 0.4488, 0.5, 0.4899], ["B", "2a", 0.2874, 0.6829, 0.0003], ["B", "2a", 0.3685, 0.1321, 0.0068], ["P", "2a", 0.0015, 0.0175, 0.9911], ["P", "2a", 0.3434, 0.7483, 0.6926], ["P", "2a", 0.3415, 0.2297, 0.6764], ["O", "2a", 0.0174, 0.4433, 0.8545], ["O", "2a", 0.0747, 0.6467, 0.9933], ["O", "2a", 0.1234, 0.4747, 0.2121], ["O", "2a", 0.2338, 0.7684, 0.8384], ["O", "2a", 0.2359, 0.1914, 0.8188], ["O", "2a", 0.2419, 0.647, 0.5611], ["O", "2a", 0.2535, 0.0343, 0.0403], ["O", "2a", 0.2489, 0.3473, 0.5962], ["O", "2a", 0.3065, 0.1386, 0.5263], ["O", "2a", 0.3359, 0.8605, 0.5895], ["O", "2a", 0.4063, 0.7495, 0.1849], ["O", "2a", 0.4079, 0.2235, 0.1604], ["O", "2a", 0.4257, 0.5932, 0.9876]], "relaxed_in": "r²SCAN", "starting_structure": "a measured one from the Crystallography Open Database"}, "ground_state": {"method": "r²SCAN", "program": "dft", "energy_above_hull_meV_per_atom": 0, "band_gap_eV": 6.01, "magnetic_order": "none"}, "notes_on_the_results": {"notes": ["Spin–orbit coupling doesn't change the gap in r²SCAN on this structure, and so is taken not to change HSE06's."], "on_the_method": {"known_error": "In our tests on 19 crystals other than halides to which it gave over 6 eV, HSE06 missed the measured gap, mostly an edge of absorption, by 0.65 eV on average, and was usually too narrow."}}, "run_times": {"this_property": ["HSE06 single point with band energies (46 atoms, 12 k-points, bands at 6 k-points): 41 s on 16 vCPUs (AMD EPYC).", "r²SCAN+SOC single point with band energies (46 atoms, 18 k-points, with a search for the band edges over many further k-points): 3.8 min on 16 vCPUs (AMD EPYC).", "Together these used 72 vCPU-minutes.", "Of these, the runs added for a study of the band edges with spin–orbit coupling (methods run: r²SCAN+SOC) used 61 vCPU-minutes.", "A calculation may also rest on runs that weren't added for it."]}}